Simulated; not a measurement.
{"material": "amorphous SiO₂/largely crystalline HfO₂ with an oxide layer of 50% Ta and 50% V", "family": "dipole layers between amorphous silica and largely crystalline hafnia", "design": {"dopant": "Ta", "codopant": "V", "share": 50}, "added_cations_1e14_per_cm2": {"Ta": 3.63, "V": 3.63}, "method": "Learned potentials made this structure. NEP89 quenched the two films, and PET-MAD relaxed them, and then, with every mass set to 25 u, melted the middle of the stack at 5000 K, held it at 3200 K for 4.5 ps, cooled it to 1400 K in 9 ps and then to 100 K, and relaxed it. r²SCAN at 500 eV (PAW, Γ point, dipole correction) then relaxed it for up to 12 steps, towards 0.12 eV/Å. Atoms tagged 0 stayed where the potentials put them, and those tagged 2 moved as one body. The undoped stacks' and crystalline oxides' values were calculated beforehand in the DFT code, with the same PAW files. A threshold shift is the vacuum step of a blank, which is the same stack with a layer of HfO₂, less this stack's.", "check_against_measurements": "This method missed its check: for six elements, differences between mean shifts were 0.32 V off, where 0.25 was allowed and predicting no change gives 0.44. That supports a large change's direction, and not its size. The other quantities are unchecked. No measured shift was compared for V.", "limits": "There is no silicon channel, gate metal or fixed charge, and the layer was put at the interface by hand. The potentials have no explicit long-range electrostatics. PET-MAD's energies favour large dipoles more than r²SCAN's do, so it probably exaggerates differences between layers. The slab's free faces can set its gap. The melt's height is fixed by an assumed volume for each oxide, which the added thickness mostly repeats.", "note": "This is one small glass. Its step scatters from glass to glass by 0.6 to 1.2 V, depending on the layer, so only the mean of many is a prediction. A state's shares are as the DFT code divides it among the atoms, and another division would give other shares.", "zero_of_the_shifts": "The blank only adds HfO₂ to HfO₂, which should shift nothing, yet its vacuum step lies 0.26 ± 0.05 V from that of the stack with no layer, for an unknown cause. So the zero of these shifts is unsure by about that much, and those from the blank were mostly more negative than the measured ones.", "threshold_shift_of_all_cells_V": {"mean": -0.324, "standard_error": 0.056, "cells": 124, "mean_from_the_stack_with_no_layer": -0.07}, "left_out_of_the_mean_because": "the gap was under 0.2 eV", "r2SCAN": {"vacuum_step_hafnia_less_silica_eV": -3.5, "slab_gap_eV": 0.054, "highest_filled_state_shares": {"Si": 0.04, "O": 0.96, "Hf": 0.0, "Ta": 0.0, "V": 0.0}, "lowest_empty_state_shares": {"Si": 0.0, "O": 0.22, "Hf": 0.03, "Ta": 0.0, "V": 0.75}, "threshold_shift_V": 1.899, "largest_force_left_eV_per_angstrom": 0.066, "dopants": {"Ta": {"effective_coordination_number": 4.57, "oxygen_bond_angstrom": 1.904, "share_of_its_oxygens_on_Si": 0.2, "share_of_its_oxygens_on_Hf": 0.33}, "V": {"effective_coordination_number": 4.17, "oxygen_bond_angstrom": 1.745, "share_of_its_oxygens_on_Si": 0.28, "share_of_its_oxygens_on_Hf": 0.5}}, "Si_O_Si_bridges": 44, "oxygens_on_one_Si": 9, "O_O_bonds": 0}, "structure_from_the_learned_potentials": {"cell_angstrom": [10.5, 10.5, 30.0], "elements": "Si Si Si Si O Si O O O O O O O O Si O Si O O O O Si Si O Si O Si Si O Si O Si O O Si O O Si Si O Si O O O Si O Si O O O O O O O O Si O O O Si O O O O O O Si O O O Si O O O O Hf Hf Hf O O Hf O Hf O Hf O O Hf O O Hf Hf O O Hf Hf O O Hf Hf O O O O Hf O O Hf O Hf O O Hf O O O O O O O Hf O O O O Hf Hf O O O O O Hf Hf O O O O O O O O Hf Hf Ta O O V V O V O Ta O O O O O O V Ta O O O Ta O O O O O O O", "tags": "1011010101001010100110011001000000101001000111001101111100101101010111101222222221111221111221211111112211122121212122121112112122111222121222221111111111111111111111111111", "positions_angstrom": [[7.339, 1.082, 9.613], [0.029, 0.477, 6.273], [4.637, 1.124, 11.02], [1.605, 1.013, 10.019], [0.359, 4.674, 5.634], [8.498, 6.399, 15.348], [9.82, 3.483, 7.656], [9.355, 8.7, 12.188], [0.684, 6.24, 7.844], [6.795, 9.158, 12.713], [0.181, 1.954, 5.622], [3.672, 9.9, 7.926], [10.454, 7.453, 10.14], [10.15, 7.222, 5.645], [4.28, 3.928, 9.546], [7.643, 7.976, 5.723], [10.338, 6.101, 9.211], [6.54, 6.491, 7.521], [8.519, 3.264, 5.353], [6.278, 0.272, 8.483], [1.462, 8.477, 12.296], [5.299, 6.483, 8.533], [2.772, 0.63, 7.324], [3.934, 3.104, 13.7], [8.25, 8.774, 13.349], [7.267, 3.893, 7.576], [9.726, 9.904, 8.794], [1.204, 5.369, 13.085], [4.418, 3.445, 8.025], [9.18, 8.419, 6.15], [9.658, 9.838, 5.474], [4.358, 3.107, 6.454], [4.987, 6.878, 5.442], [2.139, 1.494, 8.552], [1.416, 3.83, 10.59], [1.559, 10.446, 6.482], [4.243, 2.85, 20.612], [0.732, 6.16, 6.214], [6.57, 6.749, 5.933], [5.317, 8.074, 8.981], [3.713, 6.039, 6.105], [9.44, 8.628, 7.769], [3.912, 6.239, 7.709], [4.601, 2.725, 10.55], [5.045, 9.694, 8.863], [0.776, 2.35, 10.484], [8.556, 4.02, 8.53], [9.779, 0.637, 7.718], [6.408, 1.201, 10.915], [1.714, 4.215, 12.129], [2.232, 6.563, 5.712], [10.114, 10.177, 16.64], [5.222, 5.307, 9.672], [8.185, 7.346, 14.078], [8.102, 2.601, 9.422], [0.095, 7.76, 11.745], [7.074, 5.351, 5.282], [8.817, 5.601, 8.853], [7.37, 6.731, 16.458], [9.993, 3.36, 6.045], [0.277, 4.847, 10.101], [2.852, 0.968, 11.041], [3.708, 4.437, 5.757], [0.61, 10.181, 9.722], [3.584, 1.677, 6.365], [8.306, 4.807, 14.876], [7.146, 3.866, 5.951], [2.715, 4.274, 9.752], [4.649, 10.102, 10.353], [8.485, 10.38, 9.737], [2.588, 8.036, 13.397], [5.812, 2.971, 5.721], [0.671, 2.78, 20.871], [0.67, 6.631, 24.665], [7.674, 6.631, 24.658], [4.174, 0.012, 23.187], [5.923, 2.677, 24.288], [7.673, 0.014, 23.189], [5.923, 4.147, 22.895], [9.425, 6.676, 22.702], [9.422, 2.676, 24.294], [7.368, 3.94, 17.518], [5.645, 6.018, 17.084], [7.4, 10.306, 17.143], [0.652, 9.582, 19.44], [5.924, 6.675, 22.702], [9.424, 4.147, 22.904], [0.601, 4.266, 19.413], [5.985, 8.863, 19.285], [7.779, 8.16, 20.822], [7.884, 9.563, 19.217], [7.674, 5.262, 23.184], [7.669, 3.824, 24.715], [0.666, 8.139, 20.929], [0.673, 5.264, 23.19], [7.848, 4.506, 19.419], [4.352, 7.342, 17.895], [9.489, 5.665, 19.162], [2.392, 1.653, 20.582], [3.99, 9.414, 19.23], [0.691, 5.567, 21.068], [4.029, 9.598, 17.105], [2.42, 1.428, 22.705], [2.422, 9.4, 22.904], [9.366, 1.743, 20.598], [2.336, 0.328, 19.1], [8.544, 9.95, 14.447], [0.671, 0.014, 23.19], [5.925, 1.424, 22.704], [6.02, 7.159, 20.595], [2.419, 6.678, 22.706], [7.33, 2.861, 20.52], [4.173, 5.263, 23.186], [3.776, 1.642, 16.367], [4.175, 6.629, 24.66], [2.872, 4.527, 15.966], [9.422, 9.399, 22.898], [4.174, 3.822, 24.713], [4.714, 4.338, 18.214], [5.924, 9.396, 22.898], [5.815, 1.545, 20.565], [7.572, 0.328, 20.887], [7.701, 5.611, 21.124], [0.672, 1.382, 24.665], [0.49, 4.27, 17.366], [9.471, 7.019, 20.633], [2.423, 2.676, 24.29], [9.5, 8.39, 18.988], [7.672, 9.073, 24.715], [0.67, 9.074, 24.716], [0.662, 0.298, 21.076], [6.476, 6.051, 18.984], [2.376, 6.965, 20.598], [2.422, 7.926, 24.292], [4.174, 9.071, 24.714], [0.673, 3.824, 24.718], [2.245, 8.346, 19.056], [7.673, 1.381, 24.664], [4.197, 5.451, 20.903], [4.172, 1.38, 24.659], [2.423, 4.149, 22.901], [9.422, 1.427, 22.708], [5.923, 7.925, 24.288], [9.422, 7.925, 24.288], [7.481, 3.395, 15.807], [0.024, 6.308, 12.475], [6.109, 2.019, 15.605], [8.748, 0.202, 16.019], [5.241, 9.688, 13.294], [0.667, 4.63, 14.414], [3.439, 7.898, 16.336], [2.597, 8.711, 14.883], [1.102, 5.381, 16.09], [5.431, 0.88, 18.602], [2.385, 6.417, 13.555], [5.422, 9.947, 14.973], [10.002, 6.534, 15.891], [4.079, 8.459, 12.853], [9.488, 0.418, 19.138], [3.709, 4.31, 19.523], [5.234, 0.544, 16.673], [4.13, 8.013, 20.78], [4.772, 0.677, 12.694], [8.784, 1.986, 15.812], [4.178, 3.317, 15.386], [2.039, 6.969, 16.699], [9.396, 3.165, 19.194], [2.385, 5.527, 19.156], [4.531, 6.998, 15.484], [2.39, 3.132, 19.111], [5.733, 4.509, 15.583], [4.172, 0.245, 20.982]]}, "structure_after_r2SCAN": {"cell_angstrom": [10.5, 10.5, 30.0], "elements": "Si Si Si Si O Si O O O O O O O O Si O Si O O O O Si Si O Si O Si Si O Si O Si O O Si O O Si Si O Si O O O Si O Si O O O O O O O O Si O O O Si O O O O O O Si O O O Si O O O O Hf Hf Hf O O Hf O Hf O Hf O O Hf O O Hf Hf O O Hf Hf O O Hf Hf O O O O Hf O O Hf O Hf O O Hf O O O O O O O Hf O O O O Hf Hf O O O O O Hf Hf O O O O O O O O Hf Hf Ta O O V V O V O Ta O O O O O O V Ta O O O Ta O O O O O O O", "tags": "1011010101001010100110011001000000101001000111001101111100101101010111101222222221111221111221211111112211122121212122121112112122111222121222221111111111111111111111111111", "positions_angstrom": [[7.332, 1.077, 9.643], [0.029, 0.477, 6.273], [4.637, 1.098, 11.015], [1.598, 1.01, 10.009], [0.359, 4.674, 5.634], [7.925, 6.096, 15.43], [9.82, 3.483, 7.656], [8.939, 8.462, 12.29], [0.684, 6.24, 7.844], [6.42, 8.964, 12.881], [0.181, 1.954, 5.622], [3.672, 9.9, 7.926], [10.307, 7.433, 10.198], [10.15, 7.222, 5.645], [4.301, 3.914, 9.55], [7.643, 7.976, 5.723], [10.327, 6.108, 9.204], [6.54, 6.491, 7.521], [8.519, 3.264, 5.353], [6.25, 0.29, 8.532], [1.034, 8.451, 12.467], [5.299, 6.483, 8.533], [2.772, 0.63, 7.324], [3.158, 2.655, 13.974], [7.862, 8.488, 13.475], [7.267, 3.893, 7.576], [9.726, 9.904, 8.794], [0.943, 5.283, 13.124], [4.418, 3.445, 8.025], [9.18, 8.419, 6.15], [9.658, 9.838, 5.474], [4.358, 3.107, 6.454], [4.987, 6.878, 5.442], [2.139, 1.494, 8.552], [1.4, 3.819, 10.613], [1.559, 10.446, 6.482], [3.554, 2.549, 20.774], [0.732, 6.16, 6.214], [6.57, 6.749, 5.933], [5.312, 8.071, 8.99], [3.713, 6.039, 6.105], [9.44, 8.628, 7.769], [3.912, 6.239, 7.709], [4.654, 2.703, 10.551], [5.03, 9.685, 8.876], [0.765, 2.34, 10.485], [8.556, 4.02, 8.53], [9.779, 0.637, 7.718], [6.415, 1.15, 10.973], [1.569, 4.182, 12.183], [2.232, 6.563, 5.712], [9.58, 9.952, 16.985], [5.232, 5.298, 9.672], [7.716, 7.029, 14.131], [8.077, 2.605, 9.448], [-0.237, 7.649, 11.815], [7.074, 5.351, 5.282], [8.817, 5.601, 8.853], [6.756, 6.439, 16.502], [9.993, 3.36, 6.045], [0.313, 4.87, 10.085], [2.856, 0.976, 11.022], [3.708, 4.437, 5.757], [0.608, 10.175, 9.725], [3.584, 1.677, 6.365], [7.742, 4.501, 14.978], [7.146, 3.866, 5.951], [2.749, 4.247, 9.857], [4.638, 10.063, 10.384], [8.486, 10.377, 9.746], [2.194, 7.989, 13.503], [5.812, 2.971, 5.721], [-0.024, 2.481, 20.985], [-0.027, 6.341, 24.802], [6.976, 6.341, 24.795], [3.476, -0.278, 23.324], [5.225, 2.387, 24.425], [6.976, -0.276, 23.326], [5.225, 3.857, 23.032], [8.728, 6.386, 22.839], [8.725, 2.386, 24.431], [6.764, 3.732, 17.596], [5.06, 5.701, 17.164], [6.845, 9.963, 17.274], [-0.044, 9.299, 19.535], [5.227, 6.385, 22.839], [8.726, 3.857, 23.041], [-0.074, 3.961, 19.501], [5.295, 8.541, 19.44], [7.09, 7.865, 20.988], [7.174, 9.276, 19.391], [6.976, 4.972, 23.322], [6.972, 3.534, 24.852], [-0.025, 7.846, 21.037], [-0.024, 4.974, 23.327], [7.171, 4.218, 19.533], [3.715, 6.999, 17.994], [8.809, 5.37, 19.293], [1.7, 1.352, 20.708], [3.304, 9.1, 19.37], [0.003, 5.267, 21.196], [3.501, 9.283, 17.259], [1.722, 1.138, 22.842], [1.724, 9.11, 23.041], [8.658, 1.477, 20.743], [1.665, 0.027, 19.226], [8.2, 9.561, 14.68], [-0.026, -0.276, 23.328], [5.227, 1.134, 22.842], [5.34, 6.853, 20.721], [1.722, 6.388, 22.844], [6.661, 2.571, 20.655], [3.476, 4.973, 23.323], [3.171, 1.327, 16.64], [3.477, 6.339, 24.797], [2.329, 4.254, 16.223], [8.724, 9.109, 23.036], [3.476, 3.532, 24.85], [4.116, 4.017, 18.407], [5.226, 9.106, 23.035], [5.138, 1.263, 20.718], [6.872, 0.033, 21.076], [7.007, 5.309, 21.256], [-0.025, 1.092, 24.802], [-0.128, 3.984, 17.46], [8.782, 6.727, 20.76], [1.725, 2.386, 24.428], [8.783, 8.101, 19.135], [6.974, 8.783, 24.852], [-0.028, 8.784, 24.853], [-0.006, -0.008, 21.203], [5.839, 5.788, 19.092], [1.673, 6.664, 20.717], [1.724, 7.636, 24.429], [3.476, 8.781, 24.851], [-0.024, 3.534, 24.855], [1.56, 8.039, 19.172], [6.976, 1.091, 24.801], [3.522, 5.139, 21.048], [3.475, 1.09, 24.796], [1.726, 3.859, 23.038], [8.725, 1.137, 22.845], [5.226, 7.635, 24.425], [8.724, 7.635, 24.425], [6.879, 3.117, 15.901], [-0.261, 6.177, 12.503], [5.467, 1.758, 15.808], [8.236, -0.118, 16.226], [4.898, 9.635, 13.369], [0.336, 4.528, 14.431], [2.912, 7.604, 16.431], [2.178, 8.565, 15.031], [0.536, 5.121, 16.201], [4.915, 0.585, 18.775], [2.086, 6.362, 13.596], [4.928, 9.784, 15.078], [9.409, 6.223, 16.03], [3.635, 8.526, 12.92], [8.766, 0.131, 19.331], [3.051, 4.006, 19.67], [4.664, 0.253, 16.835], [3.434, 7.695, 20.903], [4.705, 0.665, 12.728], [8.134, 1.653, 15.992], [3.557, 2.971, 15.607], [1.445, 6.728, 16.72], [8.712, 2.872, 19.308], [1.726, 5.229, 19.277], [4.007, 6.709, 15.58], [1.723, 2.829, 19.252], [5.127, 4.204, 15.668], [3.491, -0.055, 21.114]]}, "run_times": ["melt and quench of 2 cells with the learned potential PET-MAD, 64 runs (172 atoms): 1,992 to 7,139 s each on 4 vCPUs (AMD EPYC, Intel Xeon).", "r²SCAN relaxation, 128 runs (172 atoms): 123 to 1,000 s each on 16 vCPUs (AMD EPYC, Intel Xeon).", "HSE06 single point, 4 runs (172 atoms): 624 to 1,039 s each on 16 vCPUs (AMD EPYC, Intel Xeon)."]}